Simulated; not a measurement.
{"formula": "NiIrPt", "space_group": "P4mm", "property": "plasma frequency and Fermi velocity", "method": {"name": "r²SCAN", "program": "The DFT code and BoltzTraP2 26.3.1", "known_error": "In our tests on 28 metals, its plasma frequencies missed the measured ones by 13% in the median and were mostly too high, most of all in the magnets Fe and FeSn, at 1.7 and 2.6 times the measured."}, "notes": ["BoltzTraP2 interpolated the bands from 858 irreducible k-points. The sums over the Fermi surface are at 300 K, without spin–orbit coupling. The plasma frequency is Drude's, unscreened. All electrons are taken to have one mean free path λ, which isn't calculated. Correlations that make electrons heavier are left out.", "These are the figures of the magnetic order that is given, and can change much with that order.", "The remaining notes are on the crystal's structure and ground state.", "r²SCAN can give a metal moments that are too large, or that the real one lacks, and can choose the wrong order."], "structure": {"cell": {"a": 2.713, "c": 10.982}, "sites": [["Ni", "1a", 0, 0, 0], ["Ni", "1a", 0, 0, 0.3258], ["Ir", "1a", 0, 0, 0.6536], ["Ir", "1b", 0.5, 0.5, 0.4843], ["Pt", "1b", 0.5, 0.5, 0.1621], ["Pt", "1b", 0.5, 0.5, 0.8375]], "relaxed_in": "r²SCAN", "starting_structure": "a calculated one from the Alexandria database"}, "values": {"plasma_frequency_eV": 3.99, "rms_fermi_velocity_1e5_m_per_s": 3.38, "resistivity_times_mean_free_path_1e-16_ohm_m2": 11.9, "lowest_plasma_frequency_eV": 2.19, "highest_plasma_frequency_eV": 4.64, "resistivity_times_mean_free_path_along_best_axis_1e-16_ohm_m2": 8.96, "resistivity_times_mean_free_path_along_worst_axis_1e-16_ohm_m2": 34.1}, "ground_state": {"method": "r²SCAN", "program": "dft", "energy_above_hull_meV_per_atom": 46, "magnetic_order": "antiferromagnetic"}, "notes_on_the_results": {"notes": ["The plasma frequency is 4.64 eV in the ab plane and 2.19 along c, with a root mean square of 3.99. On their own k-mesh, these sums have 0.72 states per eV and atom at the Fermi level.", "The resistivity times λ is 8.96 × 10⁻¹⁶ Ω m² in the ab plane and 34.1 along c, with a harmonic mean of 11.9."]}, "run_times": {"this_property": ["r²SCAN single point with band energies, 9 runs (12 atoms, 675 k-points, spin-polarised): from 18 s (bands at 65 k-points) to 88 s (bands at 320 k-points) on 16 vCPUs (AMD EPYC), summing to 9.0 min.", "BoltzTraP2, band interpolation and Boltzmann transport, 4 runs (12 atoms): from 5 s (30 bands, 65 irreducible k-points) to 16 s (30 bands, 858 irreducible k-points) on 4 vCPUs (AMD EPYC), summing to 34 s.", "Together these used 2.4 vCPU-hours."]}}